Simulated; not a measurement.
{"formula": "Gd2S3", "space_group": "Pnma", "property": "relaxed structure and formation energy", "method": {"name": "r²SCAN", "program": "dft", "known_error": "On compounds other than oxides and halides in our tests, it missed measured formation enthalpies by 0.06 eV per atom and volumes by 1.6% on average. Its competing phases and elements may have used any of our builds. Put on one zero, their energies agreed within 0.13 meV per atom in nine of ten, but about one magnetic run in fifty ended in another state."}, "notes": ["A learned potential took the relaxation's first steps, and DFT finished it. No distortion of lower symmetry was looked for, except any that an order of spins or orbitals brings, so the crystal may be unstable against one.", "The hull is built from a list of measured and predicted phases of these elements, in the same method. Most of those were relaxed by a learned potential and then loosely by DFT, which in a few left the potential's cell as it was.", "A label such as Gd1 counts that element's sites, in the structure's order.", "r²SCAN can choose the wrong magnetic order, or give one to a crystal that really has none."], "structure": {"cell": {"a": 7.373, "b": 3.939, "c": 15.319}, "sites": [["Gd", "4c", 0.1412, 0.25, 0.2048], ["Gd", "4c", 0.2657, 0.25, 0.9572], ["S", "4c", 0.0107, 0.25, 0.3922], ["S", "4c", 0.1504, 0.25, 0.7813], ["S", "4c", 0.3754, 0.25, 0.5677]], "relaxed_in": "r²SCAN", "before_relaxation": {"source": "a measured one from the Crystallography Open Database", "space_group": "Pnma", "cell": {"a": 7.342, "b": 3.932, "c": 15.284}, "sites": [["Gd", "4c", 0.1403, 0.25, 0.2044], ["Gd", "4c", 0.2651, 0.25, 0.9571], ["S", "4c", 0.0147, 0.25, 0.3931], ["S", "4c", 0.1536, 0.25, 0.782], ["S", "4c", 0.3649, 0.25, 0.5651]]}}, "values": {"formation_energy_eV_per_atom": -2.353, "energy_above_hull_meV_per_atom": 0, "cohesive_energy_eV_per_atom": 5.73, "band_gap_eV": 1.06, "gap_is_direct": false, "least_direct_gap_eV": 1.11, "density_g_per_cm3": 6.13, "volume_Å3_per_atom": 22.25, "magnetic_order": "antiferromagnetic", "kind_of_order_is_decided_in_this_method": true, "net_moment_μB_per_formula_unit": 0.0, "dimensions_of_bonding": 3, "is_polar": false, "nearest_neighbours_Å": {"Gd–S": 2.75}, "neighbours": {"Gd1": "8 S at 2.76 to 3.10 Å", "Gd2": "7 S at 2.75 to 2.93 Å", "S1": "5 Gd at 2.75 to 3.10 Å", "S2": "5 Gd (2 at 2.76, 1 at 2.83 and 2 at 2.92 Å)", "S3": "5 Gd (2 at 2.80, 2 at 2.88 and 1 at 2.90 Å)"}, "shortest_distances_of_other_pairs_Å": {"Gd–Gd": 3.9}, "lowest_mixture_of_other_formulas": [{"formula": "Gd15S22", "space_group": "C2/m", "share_of_atoms": 0.911, "formation_energy_eV_per_atom": -2.344, "structure_is_by_analogy": true}, {"formula": "Gd10S19", "space_group": "P4_2/n", "share_of_atoms": 0.089, "formation_energy_eV_per_atom": -2.051, "structure_is_from": "the Materials Project"}], "energy_above_that_mixture_meV_per_atom": -36}, "measured": ["Measured at 293 K: a = 7.342 Å, b = 3.932 Å and c = 15.284 Å (Delacotte et al., Chemistry of Materials, 2022; COD 4004085). The relaxed volume is 0.8% larger. In the measured cell, the relaxed fractional coordinates put every atom within 0.09 Å of its measured place.", "The measured magnetic order is antiferromagnetic, by neutron diffraction, at low temperature (quoted by the paper “Successive weak-ferromagnetic transitions in α-Sm₂S₃”).", "The measured Néel temperature is 9.9 K (quoted by the paper “Successive weak-ferromagnetic transitions in α-Sm₂S₃”).", "A real order can be non-collinear, or repeat over a longer distance than any of the few arrangements that are calculated.", "Measured on Gd2S3 (phase not stated): band gap 2.55 eV.", "Measured: density 6.15 g/cm³ (orthorhombic).", "Measured: density 6.19 g/cm³ (orthorhombic).", "Measured: volume 22.06 Å³/atom (293 K, diffraction)."], "notes_on_the_results": {"notes": ["Through its 8 S, Gd1 shares faces with 5 Gd, edges with 4 Gd, and corners with 9 Gd. Through its 7 S, Gd2 shares a face with 1 Gd, edges with 10 Gd, and corners with 5 Gd.", "The formation energy is relative to ferromagnetic hcp Gd and orthorhombic S₈.", "Another structure of this formula, one built by analogy with a form of Tm₂S₃, in space group Ia-3, lies 2 meV per atom above the crystal, which counts as a tie, and its volume is about 19% larger.", "The band gap is indirect, from the zone-boundary point k = (0.5, 0, 0) to Γ. The least direct gap lies at Γ. Here k is in the reciprocal axes of the conventional cell.", "At its size, the gap in r²SCAN is typically 20 to 40% too narrow, by our tests, and can be under half the real one."]}, "run_times": {"relaxation_and_ground_state": ["r²SCAN single point, 11 runs (20 atoms, spin-polarised): from 36 s (24 k-points) to 60 s (40 k-points, light settings) on 4 vCPUs (AMD EPYC), summing to 9.6 min.", "r²SCAN single point, 48 runs (spin-polarised): from 11 s (20 atoms, 40 k-points, light settings) to 44 s (20 atoms, 100 k-points) on 16 vCPUs (AMD EPYC), summing to 15 min.", "r²SCAN relaxation (20 atoms, 40 k-points, spin-polarised, 5 steps): 24 s on 16 vCPUs (AMD EPYC).", "r²SCAN single point with band energies, 2 runs (20 atoms, 100 k-points, spin-polarised): 37 s (bands at 8 k-points) and 54 s (bands at 45 k-points) on 16 vCPUs (AMD EPYC).", "Together these used 5.3 vCPU-hours."]}}